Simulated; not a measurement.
{"formula": "Cs2Rb2Sb2O5", "space_group": "Cm", "property": "band gap", "method": {"name": "HSE06, without phonons or spin–orbit coupling, but for the values that name the coupling", "program": "dft", "known_error": "In our tests on 31 oxides and halides of Zn, Cd, Ga, In, Ge, Sn or Sb, HSE06's gap was nearly always narrower than the measured one, by 0.55 eV on average."}, "notes": ["The change that spin–orbit coupling makes to the gap is from HSE06 made self-consistent with it."], "values": {"band_gap_eV": 3.91, "gap_type": "direct", "valence_top_at": "Γ", "conduction_bottom_at": "Γ", "least_direct_gap_eV": 3.91, "band_gap_with_spin_orbit_eV": 3.9, "least_direct_gap_with_spin_orbit_eV": 3.9}, "structure": {"cell": {"a": 10.288, "b": 6.754, "c": 7.919, "beta": 98.64}, "sites": [["Cs", "2a", 0, 0, 0], ["Cs", "2a", 0.3271, 0, 0.3535], ["Rb", "2a", -0.0003, 0, 0.5105], ["Rb", "2a", 0.6593, 0, 0.6508], ["Sb", "2a", 0.3585, 0, 0.8433], ["Sb", "2a", 0.6574, 0, 0.1919], ["O", "2a", 0.5468, 0, 0.9611], ["O", "4b", 0.0834, 0.2827, 0.2993], ["O", "4b", 0.3773, 0.2193, 0.6962]], "relaxed_in": "r²SCAN+rVV10", "starting_structure": "a calculated one from the Open Quantum Materials Database"}, "ground_state": {"method": "r²SCAN+rVV10", "program": "dft", "energy_above_hull_meV_per_atom": 14, "band_gap_eV": 3.15, "band_gap_with_spin_orbit_eV": 3.14, "magnetic_order": "none"}, "run_times": {"this_property": ["HSE06 single point with band energies (11 atoms, 18 k-points, bands at 6 k-points): 12 s on 16 vCPUs (AMD EPYC).", "HSE06 single point (11 atoms, 18 k-points): 5 s on 16 vCPUs (AMD EPYC).", "HSE06+SOC single point (11 atoms, 18 k-points): 38 s on 16 vCPUs (AMD EPYC).", "Together these used 15 vCPU-minutes."]}}